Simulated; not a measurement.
{"formula": "BaSrTeSe", "space_group": "R3m", "property": "phonon spectrum", "method": {"name": "harmonic phonons by finite displacements in r²SCAN+rVV10", "program": "The DFT code for the forces and phonopy 4.13 for the interpolation, with our own scripts for the force constants and sums", "known_error": "In our tests of r²SCAN on insulators without moments, the highest optical frequency at Γ, without any longitudinal shift, was typically 1.3% from the measured one (91 crystals) and the entropy at 298 K 1.2% (62), with nine in ten within about 6 and 4%, but one soft polar mode was 30% too low."}, "notes": ["The force constants are from frozen waves at 8 distinct wavevectors, on a superlattice that is at least 18 Å across.", "The LO–TO splitting is from Born charges and ε∞ found by perturbation theory with r²SCAN.", "The optical frequencies at Γ are without the shift of the longitudinal modes.", "The sums over the modes are given whether or not the crystal survives to each temperature, and leave out anharmonicity and thermal expansion.", "An instability between the calculated wavevectors could be missed, as could a weak one to a uniform strain.", "The Debye temperature is that of a Debye spectrum with the same mean frequency, and can lie far from the usual one, which rests on the sound waves.", "The dispersion's lines are in the reciprocal axes of the conventional cell, and run from Γ up to the wave that doubles the primitive cell. A point with * is interpolated, which is least sure for the lowest branches, and can make a real mode imaginary. At ζ = 0 the longitudinal modes have their shift for that direction.", "Wavevectors q are in the reciprocal axes of the conventional cell.", "The values leave out spin–orbit coupling.", "The remaining notes are on the crystal's structure and ground state.", "The gap in r²SCAN+rVV10 is typically 20 to 30% too narrow, by our tests.", "With spin–orbit coupling a gap in r²SCAN+rVV10 is usually too narrow, so it needn't be nearer the real one than the gap without."], "structure": {"cell": {"a": 4.682, "c": 23.055}, "sites": [["Ba", "3a", 0, 0, 0], ["Sr", "3a", 0, 0, 0.49], ["Te", "3a", 0, 0, 0.2403], ["Se", "3a", 0, 0, 0.749]], "relaxed_in": "r²SCAN+rVV10", "starting_structure": "a calculated one from the Alexandria database"}, "values": {"has_imaginary_modes": false, "highest_frequency_cm-1": 175, "optical_frequencies_at_gamma_cm-1": [83, 83, 98, 98, 112, 119, 119, 125, 144], "highest_longitudinal_frequency_at_gamma_cm-1": 175, "frequencies_at_zone_boundary_cm-1": {"q = (0, 0, 3/2)": [48, 48, 56, 56, 68, 80, 105, 105, 119, 119, 154, 172], "q = (0, 1/2, 1)": [51, 52, 78, 84, 88, 100, 101, 120, 121, 124, 129, 141], "q = (1/2, 0, 1/2)": [57, 68, 75, 81, 90, 103, 107, 116, 118, 121, 130, 138]}, "dispersion_cm-1": {"(ζ, 0, 0)": {"ζ = 0": [0, 0, 0, 83, 84, 98, 98, 112, 119, 125, 144, 172], "ζ = 3/8*": [54, 66, 74, 75, 89, 99, 107, 111, 119, 124, 127, 151], "ζ = 3/4": [38, 38, 58, 82, 93, 99, 106, 118, 121, 122, 136, 141], "ζ = 9/8*": [32, 47, 60, 61, 71, 98, 105, 106, 119, 122, 147, 165], "ζ = 3/2": [51, 52, 78, 84, 88, 100, 101, 120, 121, 124, 129, 141]}, "(ζ, ζ, 0)": {"ζ = 0": [0, 0, 0, 83, 84, 98, 98, 112, 119, 125, 144, 172], "ζ = 1/6*": [42, 61, 70, 77, 84, 100, 106, 109, 122, 123, 128, 157], "ζ = 1/4": [57, 68, 70, 86, 99, 99, 109, 111, 122, 124, 125, 138], "ζ = 1/3*": [64, 70, 73, 86, 99, 105, 111, 113, 121, 125, 127, 128], "ζ = 1/2": [51, 52, 78, 84, 88, 100, 101, 120, 121, 124, 129, 141]}, "(0, 0, ζ)": {"ζ = 0": [0, 0, 0, 83, 83, 98, 98, 119, 119, 122, 138, 175], "ζ = 3/8*": [14, 14, 19, 79, 79, 99, 99, 116, 119, 119, 142, 174], "ζ = 3/4*": [27, 27, 38, 72, 72, 103, 103, 104, 119, 119, 148, 173], "ζ = 9/8*": [40, 40, 56, 63, 63, 91, 105, 105, 119, 119, 153, 172], "ζ = 3/2": [48, 48, 56, 56, 68, 80, 105, 105, 119, 119, 154, 172]}}, "density_of_states": {"bin_width_cm-1": 10, "percent_of_modes": [0, 0, 1, 2, 4, 8, 8, 8, 8, 8, 12, 14, 19, 4, 3, 2, 1, 0]}, "mean_frequency_cm-1": 98, "mean_frequency_by_element_cm-1": {"Ba": 87, "Sr": 107, "Te": 90, "Se": 110}, "debye_temperature_of_the_mean_frequency_K": 189, "widest_gap_cm-1": 0, "zero_point_energy_meV_per_atom": 18.3, "vibrational_free_energy_meV_per_atom": {"50 K": 17, "100 K": 10, "200 K": -20, "298 K": -61, "600 K": -233, "1000 K": -520}, "vibrational_entropy_J_per_K_mol_atoms": {"50 K": 7.6, "100 K": 19.8, "200 K": 35.6, "298 K": 45.2, "600 K": 62.5, "1000 K": 75.2}, "isochoric_heat_capacity_J_per_K_mol_atoms": {"50 K": 13.5, "100 K": 21.0, "200 K": 23.8, "298 K": 24.4, "600 K": 24.8, "1000 K": 24.9}, "isochoric_specific_heat_at_298_K_J_per_g_K": 0.227, "mean_on_site_force_constant_N_per_m": {"Ba": 68, "Sr": 63, "Te": 68, "Se": 59}, "rms_displacement_along_one_axis_at_298_K_Å": {"Ba": 0.106, "Sr": 0.107, "Te": 0.105, "Se": 0.106}, "rms_displacement_along_one_axis_at_0_K_Å": {"Ba": 0.04, "Sr": 0.045, "Te": 0.041, "Se": 0.046}, "rms_displacement_by_axis_at_298_K_Å": {"Ba": {"c": 0.107, "perpendicular to c": 0.105}, "Sr": {"c": 0.105, "perpendicular to c": 0.108}, "Te": {"c": 0.104, "perpendicular to c": 0.106}, "Se": {"c": 0.107, "perpendicular to c": 0.106}}}, "ground_state": {"method": "r²SCAN+rVV10", "program": "dft", "energy_above_hull_meV_per_atom": 39, "magnetic_order": "none"}, "notes_on_the_results": {"notes": ["The zone's boundary is listed only where a wave doubles the cell. The softest mode there has 54% of its kinetic energy on Ba and 37% on Te, and moves the atoms mostly perpendicular to c. Ba moves furthest.", "The spectrum has no gap wider than 6 cm⁻¹."]}, "run_times": {"this_property": ["r²SCAN+rVV10 single point, 9 runs (4 atoms, 256 k-points): 19 to 37 s each on 4 vCPUs (Intel Xeon), summing to 4.5 min.", "r²SCAN+rVV10 single point, 48 runs: from 11 s (8 atoms, 128 k-points) to 58 s (16 atoms, 64 k-points) on 16 vCPUs, summing to 26 min.", "r²SCAN DFPT permittivity and Born charges with their ground state (4 atoms, 108 k-points, further k-points of its own for the field's response): 67 s on 4 vCPUs (Intel Xeon).", "phonopy, phonon spectrum and thermal properties from given force constants (4 atoms): 2 s on 4 vCPUs (Intel Xeon).", "phonopy, phonon density of states from given force constants (4 atoms): 2 s on 4 vCPUs (Intel Xeon).", "phonopy, phonon dispersion from given force constants (4 atoms): 1 s on 4 vCPUs (Intel Xeon).", "Together these used 7.2 vCPU-hours."]}}